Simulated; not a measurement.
{"step": "IrF6* + Si* → IrF5* + SiF*", "covered_by": "Si*, 8 in the cell, or 7.8 a nm²", "face": "Ir(111)", "about": "Part of a network of reactions for the thermal atomic layer deposition of Ir on itself. The slab was cut from the crystal at rev-vdW-DF2's lattice (a = 3.859 Å), and is 11.1 Å thick, with its lowest 67% of atoms held. In rev-vdW-DF2's tests of this slab with Cl, CO and an adatom, a finer k-mesh than the energies' moved an energy of adsorption by up to 0.02 eV (1.0%), a wider cell (where the site was the same) by 0.05 eV (2.3%), and more held layers by 0.06 eV (2.9%), where the percentages are of those energies' mean size.", "method": "Plane-wave PAW DFT in our DFT code. rev-vdW-DF2 made the structures and vibrations, from starts that learned potentials proposed, and r²SCAN+rVV10, optB88-vdW and RPBE are single points on those structures. optB88-vdW is close kin to rev-vdW-DF2, so their agreement shows little. RPBE has no dispersion, so it binds large fragments too weakly, to the slab and to each other. A star marks what is adsorbed. Energies are electronic, with no zero-point energy unless they say so. PET-MAD ran with D3 dispersion. The slab is Ir96, with its lowest 64 atoms held, in a cell of 1.03 nm² by 30 Å, with a dipole correction. Its k-mesh is 2×2 shifted for structures and 3×3 shifted for energies, which are extrapolated from a Gaussian smearing of 0.2 eV. Each energy had a search for lower electronic states. rev-vdW-DF2's also tested for a magnet, and the other methods have spin only where it found one. In a bond or a structure the slab's atoms are marked (s) and the layer's (l), and z is from the slab's highest atom under the layer alone. Atoms count as bonded within 1.22 times the sum of their covalent radii plus 0.1 Å, and hollows of different stacking aren't told apart. Wavenumbers are with the slab held still, so by the reduced mass the stretch of a bond to one of its atoms is too low, by up to about half where that atom is much the lighter. The layer is held still too, so the stretch of a heavy atom's bond to one of its light atoms can be several times too low. The layer serves as the surface. Its atoms stay near their places in the lowest arrangement found in which all touch the slab, and none of the slab's moves by over about 1.8 Å. Each energy is taken against that layer alone. Whatever the equation names is added to the whole layer. Whether such a layer would form, or last at a process's temperature, isn't tested here. Each reactant and product is at its lowest found, in a cell of its own with the whole layer.", "the_layer_alone_in_rev-vdW-DF2": {"copies_by_their_bonds": {"Si to 3 Ir": 8}, "contacts_of_bonding_length_between_copies": {"Si–Si": 8}}, "search": "The learned potential PET-MAD began 36 scans and 80 guesses with the bonds half made, and refined the lowest. DFT tried 1 of its lowest paths, and a lower one may exist. Moves between sites are taken to be faster than the step.", "known_errors": ["Against 15 barriers of small molecules on Ru, Rh, Ir and NiAl, derived from measurements (three are those of functionals that match molecular beams, one of them RPBE), the mean absolute error was 0.41 eV (46% of the mean size) in rev-vdW-DF2, 0.50 (55%) in r²SCAN+rVV10, 0.35 (39%) in optB88-vdW and 0.16 (18%) in RPBE. On average rev-vdW-DF2 put the 7 from the gas 0.56 eV (77%) too low, the 5 splittings on the surface 0.29 eV (31%) too low and the 3 recombinations 0.28 eV (22%) too high. In rev-vdW-DF2, 29 differences between them of over 0.2 eV (0.87 on average) were 58% off, and 86% had the right sign. So rev-vdW-DF2 missed our pass mark (0.2 eV and 25%, with differences under 50% off and 85% right in sign). RPBE met it. Trends between faces are barely tested. No measured case had a halogen, a precursor or a large ligand, or was on Mo or a silicide.", "In all 26 whole reactions that were checked against tabulated enthalpies (of metal halides, carbonyls and RuO₄), all four methods put the way from the gaseous precursor to the film too far uphill, by a mean 1.6 to 1.9 eV a molecule (47% to 57% of the mean size). Their spread doesn't show this error, and how it's shared among the steps is unknown.", "That check is of clean faces. Among spectators only two values were checked, water's binding among O on Ru and CO's barrier to burning among O on Rh (with 0.44 of a layer, against the measured 0.5), and the mean absolute error was 0.18 eV (20% of the mean size) in rev-vdW-DF2, 0.33 (37%) in r²SCAN+rVV10, 0.18 (21%) in optB88-vdW and 0.27 (30%) in RPBE. These are too few for a pass.", "A lower arrangement may exist. A fragment that is no step's reactant has seldom had such a start.", "Of 161 random states and tops on covered faces, a search twice as long from another seed found one lower by over 0.1 eV for 29 (18%), by 1.12 eV at most, and only a higher one for 25. It found one for 1 of the 2 that had none.", "In 14 random cases with no spin in the narrower cells, VASP's r²SCAN+rVV10 gave the saddles' heights over their two ends within 0.008 eV of this program's on average (1.0% of their mean size), and 0.04 eV at worst."], "outcome": "On the lowest proposed path DFT couldn't converge this step's saddle, so the barrier is only an estimate, which may be too high or too low. The top is no stationary point: DFT relaxed it with its reacting coordinates held where PET-MAD's path was highest, and with springs on any other bond within the adsorbate that was about to part. ", "in_rev-vdW-DF2": {"apart": {"IrF6*": "Ir to 1 Si; F to 1 Si (×3)", "Si*": "Si to 3 Ir and 2 Si"}, "at_the_top": {"bonds_to_the_slab_Å": {"Ir1–Si(l)": [2.38], "F2–Si(l)": [1.65], "F4–Si(l)": [1.61], "F6–Si(l)": [1.72], "Si8–Ir(s)": [2.45, 2.46, 2.49], "Si8–Si(l)": [2.62, 2.81]}, "own_bonds_Å": {"Ir1–F2": 2.23, "Ir1–F3": 1.92, "Ir1–F5": 1.88, "Ir1–F6": 2.23, "Ir1–F7": 1.89}, "bader_charge_e": -2.02, "bader_charges_e": {"Ir1": 1.28, "F2": -0.82, "F3": -0.5, "F4": -0.85, "F5": -0.5, "F6": -0.78, "F7": -0.51, "Si8": 0.67}, "work_function_eV": {"the_layer_alone": 5.23, "with_it": 6.25}, "wavenumbers_cm-1": "35i 34 53 71 84 103 125 159 170 178 189 197 205 222 238 259 266 285 494 529 562 622 627 640", "structure_Å": "Ir1 0.00 0.00 4.03; F2 1.13 1.78 3.28; F3 -0.69 1.49 5.02; F4 1.00 -2.39 3.29; F5 1.75 -0.31 4.64; F6 -2.01 0.28 3.11; F7 -0.92 -1.44 4.83; Si8 2.40 -5.04 1.92; Si(l) -0.93 -0.18 1.84; Si(l) 1.09 1.96 1.64; Si(l) 0.96 -2.64 1.70; Ir(s) 0.92 -5.89 0.11; Ir(s) 3.65 -5.86 -0.03; Ir(s) 2.33 -3.49 0.01; Si(l) 5.02 -4.93 1.89"}}, "notes": ["The equation's Si* is a further atom on the whole layer, which is often bound more weakly than the layer's own, and its coverage isn't the layer's. Handing the same piece to the layer's own atoms is another step, the plain splitting.", "IrF6* is bound differently on the clean face (F to 1 Ir (×3)), so the two faces' values are of unlike states.", "Where a top lies below the reactants or the products, the barrier is only the rise to the higher of those."], "doubts": ["Some of these results are doubtful; see the notes after them."], "notes_on_the_results": {"doubts": ["IrF6* moves an atom of the slab or the layer by 0.83 Å, so it doesn't simply lie on the face as that was cut.", "In rev-vdW-DF2 2 of 5 starts of IrF6* didn't stay as they were. The lowest of those became IrF4* + 2 F*, 3.58 eV below the given state, which may be short-lived.", "On PET-MAD 77 of 112 starts of IrF6* broke up, so it may split as it lands. Its state is only the lowest that stayed whole."]}, "run_times": ["a search for a fragment's layers with the learned potential PET-MAD (114 atoms): 1,962 s on 16 vCPUs (AMD EPYC).", "anneals by molecular dynamics, and relaxations with a learned potential, and not DFT (104 atoms): 110 s on one shared H100.", "relaxations with a learned potential, and not DFT (104 atoms): 1 s on one shared H100.", "rev-vdW-DF2 relaxation of a slab in our DFT code, 5 runs (104 atoms): 64 to 109 s each on 16 vCPUs (AMD EPYC).", "rev-vdW-DF2 single point on a slab in our DFT code, with a search for lower electronic states, 4 runs (104 to 112 atoms): 35 to 1,223 s each on 16 vCPUs (AMD EPYC, Intel Xeon).", "a search for a fragment's poses with the learned potential PET-MAD (111 atoms): 3,160 s on 16 vCPUs (Intel Xeon).", "a search for a step's saddles with the learned potential PET-MAD (112 atoms): 6,711 s on 16 vCPUs (AMD EPYC).", "rev-vdW-DF2 search for a saddle and its ends in our DFT code, with the learned potential PET-MAD choosing the steps (112 atoms): 3,036 s on 16 vCPUs (AMD EPYC).", "r²SCAN+rVV10 single point on a slab in our DFT code, with a search for lower electronic states, 2 runs (104 to 112 atoms): 284 to 343 s each on 16 vCPUs (AMD EPYC).", "optB88-vdW single point on a slab in our DFT code, with a search for lower electronic states, 2 runs (104 to 112 atoms): 68 to 231 s each on 16 vCPUs (AMD EPYC, Intel Xeon).", "RPBE single point on a slab in our DFT code, with a search for lower electronic states, 2 runs (104 to 112 atoms): 51 to 108 s each on 16 vCPUs (AMD EPYC).", "rev-vdW-DF2 force constants of an adsorbate by finite differences in our DFT code, 2 runs (112 atoms): 822 to 1,452 s each on 16 vCPUs (Intel Xeon)."]}